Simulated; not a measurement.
{"formula": "GaAl3P4", "space_group": "P-43m", "property": "point defect", "of": {"defect": "interstitial H"}, "method": {"name": "HSE06 supercell at one k-point, with the atoms relaxed from where r²SCAN left them after a search in PBEsol, and corrected for its size, with r²SCAN's changes of energy in a larger supercell of 96 atoms", "program": "VASP 6.6.1, with our DFT code for the band gap and the permittivities, and pydefect 0.10.1 for the correction", "known_error": "Hydrogen's levels were 0.09 eV from measured ones on average in eight semiconductors; those tests had no larger supercell and no relaxation in the hybrid."}, "notes": ["Only its likeliest places were calculated, so a lower one may have been missed. Only the nearest neighbours are listed, so longer bonds may be left out.", "The remaining notes are on the crystal's structure and ground state.", "The gap in r²SCAN is typically 20 to 30% too narrow, by our tests."], "values": {"host_band_gap_eV": 2.31, "stable_charges": [1, -1], "transition_levels": [{"charges": "+1/-1", "above_valence_band_eV": 1.35, "below_conduction_band_eV": 0.96}]}, "structure": {"cell": {"a": 5.474}, "sites": [["Ga", "1a", 0, 0, 0], ["Al", "3c", 0, 0.5, 0.5], ["P", "4e", 0.2502, 0.2502, 0.2502]], "relaxed_in": "r²SCAN", "starting_structure": "an ordered model of a disordered alloy, made by putting other elements into a structure from the Materials Project or the Crystallography Open Database and relaxing it with the learned potential PET-OMat"}, "ground_state": {"method": "r²SCAN", "program": "our DFT code", "energy_above_hull_meV_per_atom": 3, "magnetic_order": "none"}, "notes_on_the_results": {"notes": ["Charges from +1 to −1 were calculated, in a supercell of 48 atoms whose images lie 9.5 Å apart. There, at one mean-value k-point, away from Γ, VASP relaxed 13 defect structures with PBEsol, and then, with r²SCAN, the best at each charge that the defect held. A relaxation stops, often at its first step in the second functional, once it is predicted to gain under 4 meV more in the first or 8 meV in the second, and that gain is counted. One that runs out of steps may have up to 50 meV left. The size correction (after Kumagai and Oba) uses a static permittivity of 10.0.", "VASP then relaxed the perfect cell and three of the defect's structures in HSE06, on the same lattice. The perfect cell's atoms hardly moved. The valence-band top is the perfect cell's highest level, moved by r²SCAN's step from its k-point to the true top, and the gap of 2.3 eV is HSE06's by our DFT code.", "With r²SCAN, VASP also relaxed the states that are stable or nearly so in a larger supercell, of 96 atoms whose images lie 13.4 Å apart, and corrected them likewise. That changed their energies by −0.02 eV at +1, −0.02 eV at 0 and −0.03 eV at −1. HSE06 wasn't run in that cell, and its energies at those charges are given the same changes.", "As the Fermi level rises through the gap, the defect's charge goes from +1 to −1. (+1/−1) lies 1.35 eV above the valence-band top and 0.96 eV below the conduction-band bottom. It takes more than one electron at once (negative U), and there the charge 0 lies 0.58 eV higher.", "Counting from the valence-band top, the study from r²SCAN's energies, in the same gap, has (+1/−1) at 1.33 eV.", "At a charge of +1, it has 1 P at 1.45 Å. At a charge of −1, it has 3 Al at 1.96 to 2.12 Å.", "The defect's own relaxation in HSE06 gained 0.01 eV at +1, 0.00 eV at 0 and 0.01 eV at −1.", "From H₂ gas at 1000 K and 1 bar, whatever else that would form, H⁺ costs 0.89 eV with the Fermi level at the valence-band top."]}, "run_times": {"this_property": ["Our DFT code, r²SCAN single point (8 atoms, 54 k-points): 3 s on 4 vCPUs (AMD EPYC 9R45).", "Our DFT code, HSE06 single point with band energies (8 atoms, 54 k-points, bands at 1 k-point): 11 s on 16 vCPUs (AMD EPYC).", "Our DFT code, r²SCAN single point with band energies (8 atoms, 108 k-points, bands at 4 k-points): 4 s on 4 vCPUs (AMD EPYC).", "Our DFT code, r²SCAN DFPT Γ-point phonons, permittivity and Born charges with their ground state (8 atoms, 5×5×5 k-mesh, 5×5×5 k-mesh for the density and further k-points of its own for the field's response): 39 s on 4 vCPUs (Intel Xeon 6975P-C).", "pydefect, finite-size charge corrections, 17 runs: 1 to 3 s each on 4 vCPUs (AMD EPYC), summing to 35 s.", "Its runs, timed or not, include those on the perfect crystal, and the semilocal search for the defect's structures."]}}